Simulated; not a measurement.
{"formula": "Hf4FeNi", "space_group": "I422", "property": "Bader charges", "method": {"name": "r²SCAN, with Bader's analysis of the density", "program": "our DFT code", "known_error": "In our tests on over 100 crystals, our DFT code's and VASP's mean charges of an element differed by 0.01 e in the median, and by about 0.3 e at most, in perchlorates, where our DFT code's match a calculation with all the electrons."}, "notes": ["A Bader charge is not an oxidation state: in a salt it's usually smaller, and in an alloy it also counts how the atoms share the space.", "Our own script averages the atoms' charges, and gives any maximum of the density on a bond between two like atoms of a non-metal or metalloid to those atoms.", "Electrons between the atoms, as in an electride, count as an atom's unless the density has a maximum there.", "The values leave out spin–orbit coupling.", "The remaining notes are on the crystal's structure and ground state.", "r²SCAN puts the magnetic metals Cr, Fe and Co too low in energy beside many of their compounds, so one that has been made can seem unstable, most of all where that element is among its competing phases.", "r²SCAN can give a metal moments that are too large, or that the real one lacks, and can choose the wrong order."], "structure": {"cell": {"a": 6.273, "c": 5.502}, "sites": [["Hf", "8j", 0.1736, 0.6736, 0.25], ["Fe", "2a", 0, 0, 0], ["Ni", "2b", 0, 0, 0.5]], "relaxed_in": "r²SCAN", "starting_structure": "a calculated one from the Alexandria database"}, "values": {"mean_charges_e": {"Hf": 0.89, "Fe": -1.73, "Ni": -1.83}, "mean_basin_volumes_Å3": {"Hf": 17.6, "Fe": 19.2, "Ni": 18.8}}, "ground_state": {"method": "r²SCAN", "program": "our DFT code", "energy_above_hull_meV_per_atom": 70, "magnetic_order": "antiferromagnetic"}, "run_times": {"this_property": ["Our DFT code, r²SCAN single point with Bader charges (12 atoms, 384 k-points, spin-polarised): 96 s on 16 vCPUs (AMD EPYC)."]}}